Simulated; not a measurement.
{"formula": "KIn2CrF6", "space_group": "Pnnm", "property": "relaxed structure and formation energy", "method": {"name": "r²SCAN+U (U = 1 eV on Cr)", "program": "dft", "known_error": "On oxides and halides with a U in our tests, it missed measured formation enthalpies by 0.03 eV per atom and volumes by 1% on average. Its competing phases and elements may have used any of our builds. Put on one zero, their energies agreed within 0.13 meV per atom in nine of ten, but about one magnetic run in fifty ended in another state."}, "notes": ["A learned potential took the relaxation's first steps, and DFT finished it. No distortion of lower symmetry was looked for, except any that an order of spins or orbitals brings, so the crystal may be unstable against one.", "The hull is built from a list of measured and predicted phases of these elements, in the same method. Most of those were relaxed by a learned potential and then loosely by DFT, which in a few left the potential's cell as it was.", "The energies of the metals with a U, and of O₂, F₂ and Cl₂, each have a shift that is fitted to measured formation enthalpies.", "In our tests on fluorides of Cr and Co, the method favoured the metal's higher valence by about 0.2 eV per metal atom, which bears on the energy above the hull.", "A label such as F1 counts that element's sites, in the structure's order.", "The formation energy is relative to bcc K, tetragonal In, Cr's fitted energy and F₂'s fitted energy.", "Our list of phases has no other structure of this formula, so none was compared.", "In our tests on five chlorides and bromides, the gap in r²SCAN with a U was up to 1.5 eV too narrow. We have tested no fluoride, whose gap may be several eV too narrow.", "r²SCAN+U can choose the wrong magnetic order, or give one to a crystal that really has none."], "caution": "Some of these results are doubtful; see the notes after them.", "structure": {"cell": {"a": 6.921, "b": 8.854, "c": 5.784}, "sites": [["K", "2a", 0, 0, 0], ["In", "4g", 0.4313, 0.2348, 0], ["Cr", "2c", 0, 0.5, 0], ["F", "4g", 0.0827, 0.2925, 0], ["F", "8h", 0.1821, 0.5447, 0.2423]], "relaxed_in": "r²SCAN+U (U = 1 eV on Cr)", "before_relaxation": {"source": "a calculated one from the Alexandria database", "space_group": "P2_1/c", "cell": {"a": 5.976, "b": 6.929, "c": 10.839, "beta": 123.24}, "sites": [["K", "2a", 0, 0, 0], ["In", "4e", 0.2317, 0.0642, 0.7302], ["Cr", "2d", 0.5, 0, 0.5], ["F", "4e", 0.2209, 0.6847, 0.9635], ["F", "4e", 0.2872, 0.0761, 0.2914], ["F", "4e", 0.3111, 0.192, 0.5435]]}}, "values": {"formation_energy_eV_per_atom": -2.587, "energy_above_hull_meV_per_atom": 36, "band_gap_eV": 2.82, "gap_is_direct": true, "least_direct_gap_eV": 2.82, "density_g_per_cm3": 4.07, "volume_Å3_per_atom": 17.72, "magnetic_order": "ferromagnetic", "kind_of_order_is_decided_in_this_method": false, "net_moment_μB_per_formula_unit": 3.0, "dimensions_of_bonding": 3, "is_polar": false, "nearest_neighbours_Å": {"Cr–F": 1.92, "In–F": 2.38, "K–F": 2.65}, "neighbours": {"K": "6 F (2 at 2.65 and 4 at 2.69 Å)", "In": "3 F (2 at 2.38 and 1 at 2.47 Å) [InF₃ trigonal pyramid]", "Cr": "6 F (2 at 1.92 and 4 at 1.93 Å) [CrF₆ octahedron, angles 87 to 93°]", "F1": "1 Cr at 1.92 Å, 1 In at 2.47 Å and 1 K at 2.65 Å", "F2": "1 Cr at 1.93 Å, 1 In at 2.38 Å (Cr–F–In 113°) and 1 K at 2.69 Å"}, "shortest_distances_of_other_pairs_Å": {"In–Cr": 3.59, "K–In": 3.64}, "lowest_mixture_of_other_formulas": [{"formula": "KCrF4", "space_group": "Pnma", "share_of_atoms": 0.4, "formation_energy_eV_per_atom": -3.113, "structure_is_from": "the Materials Project"}, {"formula": "KIn2F7", "space_group": "Immm", "share_of_atoms": 0.333, "formation_energy_eV_per_atom": -2.916, "structure_is_from": "the Materials Project"}, {"formula": "CrF3", "space_group": "R-3c", "share_of_atoms": 0.133, "formation_energy_eV_per_atom": -3.044, "structure_is_from": "the Materials Project"}, {"formula": "In", "share_of_atoms": 0.133}], "energy_above_that_mixture_meV_per_atom": 36}, "notes_on_the_results": {"notes": ["The lowest orders that were compared lie within 1 meV per magnetic atom of each other, so in this method the crystal would order only below about 10 K, if at all, unless other pairs of spins couple more strongly.", "The crystal's relaxation began in space group P2_1/c with 20 atoms in the primitive cell, and ended within 0.03 Å of the higher symmetry of space group Pnnm.", "Through its 3 F, In shares corners with 3 Cr. Through its 6 F, Cr shares corners with 6 In. That count leaves out K.", "The magnetic order is undecided, since the lowest states are too close to rank with confidence.", "Occupations of the d shells' natural orbitals, out of 1 for each spin, with U = 1 eV on Cr: Cr, majority 0.98 × 2, 0.97, 0.24 × 2 and minority 0.20 × 2, 0.09, 0.08 × 2.", "The band gap is direct, at Γ. Both edges of the gap belong to the majority spin."]}, "run_times": {"relaxation_and_ground_state": ["The learned potential PET-OMat, first guess at the structure, which DFT may not use (20 atoms): 8 s on 4 vCPUs (AMD EPYC).", "r²SCAN+U single point, 5 runs (20 atoms, 24 k-points): from 6 s (light settings) to 24 s (spin-polarised, light settings) on 4 vCPUs, summing to 59 s.", "r²SCAN+U single point, 5 runs (spin-polarised, light settings): from 9 s (20 atoms, 24 k-points) to 18 s (40 atoms, 12 k-points) on 16 vCPUs (Intel Xeon), summing to 69 s.", "r²SCAN+U relaxation, 6 runs (spin-polarised): from 23 s (20 atoms, 24 k-points, 7 steps) to 69 s (40 atoms, 72 k-points, 2 steps) on 16 vCPUs (Intel Xeon), summing to 4.3 min.", "r²SCAN+U single point with band energies, 2 runs (20 atoms, 120 k-points, spin-polarised): 23 s (bands at 5 k-points) and 32 s (bands at 77 k-points) on 16 vCPUs (Intel Xeon).", "Together these used 1.8 vCPU-hours."]}}